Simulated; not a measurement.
{"formula": "LaMgIn6", "space_group": "P4/mmm", "property": "relaxed structure and formation energy", "method": {"name": "r²SCAN", "program": "dft", "known_error": "On alloys and other crystals with few anions or none in our tests, it missed measured formation enthalpies by 0.05 eV per atom and volumes by 1.5% on average. Its competing phases and elements may have used any of our builds. Put on one zero, their energies agreed within 0.13 meV per atom in nine of ten, but about one magnetic run in fifty ended in another state."}, "notes": ["A learned potential took the relaxation's first steps, and DFT finished it. No distortion of lower symmetry was looked for, except any that an order of spins or orbitals brings, so the crystal may be unstable against one.", "The hull is built from a list of measured and predicted phases of these elements, in the same method. Most of those were relaxed by a learned potential and then loosely by DFT, which in a few left the potential's cell as it was.", "The states at the Fermi level are averaged over about 0.1 eV.", "A label such as In1 counts that element's sites, in the structure's order.", "The formation energy is relative to double hcp La, hcp Mg and tetragonal In.", "Our list of phases has no other structure of this formula, so none was compared."], "structure": {"cell": {"a": 6.773, "c": 4.511}, "sites": [["La", "1a", 0, 0, 0], ["Mg", "1c", 0.5, 0.5, 0], ["In", "2f", 0, 0.5, 0], ["In", "4k", 0.2641, 0.2641, 0.5]], "relaxed_in": "r²SCAN", "before_relaxation": {"source": "a calculated one from the Alexandria database", "space_group": "Cmmm", "cell": {"a": 9.567, "b": 9.885, "c": 4.467}, "sites": [["La", "2a", 0, 0, 0], ["Mg", "2b", 0.5, 0, 0], ["In", "4e", 0.25, 0.25, 0], ["In", "4h", 0.2668, 0, 0.5], ["In", "4j", 0, 0.261, 0.5]]}}, "values": {"formation_energy_eV_per_atom": -0.282, "energy_above_hull_meV_per_atom": 60, "cohesive_energy_eV_per_atom": 2.79, "band_gap_eV": 0.0, "states_at_fermi_level_per_eV_per_atom": 0.59, "unenhanced_sommerfeld_coefficient_mJ_per_K2_per_mol_of_atoms": 1.4, "density_g_per_cm3": 6.84, "volume_Å3_per_atom": 25.86, "magnetic_order": "none", "dimensions_of_bonding": 3, "is_polar": false, "nearest_neighbours_Å": {"Mg–In": 3.19, "In–In": 3.2, "La–In": 3.39}, "neighbours": {"La": "12 In at 3.39 Å [cuboctahedron]", "Mg": "12 In (8 at 3.19 and 4 at 3.39 Å) [cuboctahedron]", "In1": "8 In at 3.29 Å, 2 La at 3.39 Å and 2 Mg at 3.39 Å [cuboctahedron]", "In2": "2 Mg at 3.19 Å, 8 In (2 at 3.20, 4 at 3.29 and 2 at 3.58 Å) and 2 La at 3.39 Å [cuboctahedron]"}, "lowest_mixture_of_other_formulas": [{"formula": "Mg2In5", "space_group": "P4/mbm", "share_of_atoms": 0.438, "formation_energy_eV_per_atom": -0.096, "structure_is_by_analogy": true}, {"formula": "LaIn3", "space_group": "P6_3/mmc", "share_of_atoms": 0.417, "formation_energy_eV_per_atom": -0.598, "structure_is_by_analogy": true}, {"formula": "LaIn6", "space_group": "P4/nbm", "share_of_atoms": 0.146, "formation_energy_eV_per_atom": -0.353, "structure_is_by_analogy": true}], "energy_above_that_mixture_meV_per_atom": 60}, "notes_on_the_results": {"notes": ["The crystal's relaxation began in space group Cmmm with 8 atoms in the primitive cell, and ended within 0.03 Å of the higher symmetry of space group P4/mmm.", "No moments survive from a start with parallel spins."]}, "run_times": {"relaxation_and_ground_state": ["The learned potential PET-MAD, first guess at the structure, which DFT may not use (8 atoms): 13 s on 4 vCPUs (AMD EPYC).", "r²SCAN single point, 3 runs (8 atoms): from 10 s (168 k-points, light settings) to 14 s (168 k-points, spin-polarised, light settings) on 4 vCPUs (AMD EPYC), summing to 36 s.", "r²SCAN relaxation, 3 runs (8 atoms): from 7 s (180 k-points, 2 steps) to 14 s (448 k-points, 4 steps) on 16 vCPUs (AMD EPYC), summing to 32 s.", "r²SCAN single point with band energies (8 atoms, 192 k-points, bands at 185 k-points): 8 s on 16 vCPUs (AMD EPYC).", "Together these used 14 vCPU-minutes."]}}